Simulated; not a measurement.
{"formula": "BaMg5Bi4", "space_group": "P-3m1", "property": "point defect", "of": {"defect": "O on Bi's site", "site": ["Bi", "2d", "1/3", "2/3", 0.3962]}, "method": {"name": "r²SCAN+rVV10 supercell at one k-point, searched from several starting structures in PBEsol, corrected for its size, and set against HSE06's band edges", "program": "VASP 6.6.1, with our DFT code for the band edges and the permittivity, and pydefect 0.10.1 for the correction"}, "notes": ["Charges from +1 to −1 were calculated, in a supercell of 60 atoms whose images lie 9.5 Å apart. There, at one mean-value k-point, away from Γ, VASP relaxed 13 defect structures with PBEsol, and then, with r²SCAN+rVV10, the best at each charge that the defect held. A relaxation stops, often at its first step in the second functional, once it is predicted to gain under 4 meV more in the first or 8 meV in the second, and that gain is counted. One that runs out of steps may have up to 50 meV left. The size correction (after Kumagai and Oba) uses a static permittivity of 23 to 24 by axis. Of two sites it is on the one that is lowest at a charge of +1, by 0.77 eV in PBEsol. Its other charges were started only there, and on another site its levels may differ.", "O₂ is taken as no richer than at 1000 K and 1 bar, and all else is at 0 K.", "The remaining notes are on the crystal's structure and ground state.", "Without spin–orbit coupling, the gap in r²SCAN+rVV10 of a compound of Pb, Bi or Po can be far wider than the real one, as it is in PbTe and Bi₂Te₃.", "With spin–orbit coupling a gap in r²SCAN+rVV10 is usually too narrow, so it needn't be nearer the real one than the gap without."], "values": {"host_band_gap_eV": 0.59, "stable_charges": [1, 0, -1], "transition_levels": [{"charges": "+1/0", "above_valence_band_eV": 0.47, "below_conduction_band_eV": 0.12}, {"charges": "0/-1", "above_valence_band_eV": 0.59, "below_conduction_band_eV": 0.0}], "formation_energy_with_fermi_level_at_valence_band_top_eV": {"+1": 1.92, "0": 2.4, "-1": 2.99}, "formation_energy_with_fermi_level_in_mid_gap_eV": 2.22, "growth_for_these_energies": {"favours_the_defect": "most", "chemical_potentials_from_elements_at_0_K_eV": {"O": -6.05, "Bi": -0.78}, "in_equilibrium_with": ["the phases into which the crystal would decompose, in its place", "elemental Mg", "solid Mg₃Bi₂ from the Materials Project", "solid MgO from the Materials Project"]}, "unpaired_electrons": {"+1": 0, "0": 1, "-1": 0}}, "structure": {"cell": {"a": 4.756, "c": 15.643}, "sites": [["Ba", "1a", 0, 0, 0], ["Mg", "1b", 0, 0, 0.5], ["Mg", "2d", "1/3", "2/3", 0.2048], ["Mg", "2d", "1/3", "2/3", 0.67], ["Bi", "2d", "1/3", "2/3", 0.3962], ["Bi", "2d", "1/3", "2/3", 0.8581]], "relaxed_in": "r²SCAN+rVV10", "starting_structure": "a calculated one, made by putting other elements into a structure from the Materials Project or the Crystallography Open Database and relaxing it with the learned potential PET-OMat"}, "ground_state": {"method": "r²SCAN+rVV10", "program": "our DFT code", "energy_above_hull_meV_per_atom": 7, "magnetic_order": "none"}, "notes_on_the_results": {"notes": ["Aligned by the mean electrostatic potential, HSE06's valence-band top lies 0.15 eV below r²SCAN+rVV10's, and its conduction-band bottom 0.02 eV below r²SCAN+rVV10's, whose gap is 0.46 eV with the supercell's settings. Spin–orbit coupling is left out, and may narrow that gap by up to about 1 eV. Unless it is said below, a deep level stays put while those edges move, so its depth changes by that edge's shift.", "At a charge of +1, it has 4 Mg at 2.03 to 2.06 Å, where Bi had 7 Mg at 2.93 to 3.19 Å (of which 3 Mg are now 4.30 to 4.35 Å away), and lies 1.2 Å off the site, and 3 Mg atoms have moved 0.7 Å towards the defect's site. At a charge of 0, with one unpaired electron and 49% of the atoms' spin on two Bi, one O and three Mg, it has 4 Mg at 2.00 to 2.04 Å, where Bi had 7 Mg at 2.93 to 3.19 Å (of which 3 Mg are now 4.17 to 4.32 Å away), and lies 1.2 Å off the site, and 3 Mg atoms have moved 0.7 to 0.8 Å towards the defect's site. At a charge of −1, it has 4 Mg at 1.98 to 2.01 Å, where Bi had 7 Mg at 2.93 to 3.19 Å (of which 3 Mg are now 3.94 to 4.34 Å away), and lies 1.3 Å off the site, and 2 Mg atoms have moved 0.9 to 1.0 Å towards the defect's site.", "These energies put the crystal 7 meV per atom above its competing phases of other formulas, which is within the functional's error, so it is taken as level with them, which narrows the chemical potentials' range or fixes them.", "The level (0/−1) lies so near the conduction-band bottom that the charge −1 may not be stable. The charge 0 is stable by only 0.06 eV, which is within this method's error, so it may not be stable at all. Only the nearest neighbours are listed, so longer bonds may be left out."], "on_the_method": {"known_error": "Twenty donors' levels were 0.15 eV from measured ones on average, but the seven deeper than 0.1 eV were 0.4 off and the worst 1.4; formation energies were 0.5 eV off for Schottky and Frenkel pairs, nearly all in halides, and a like calculation of neutral oxygen vacancies was 0.8 eV off."}}, "run_times": {"this_property": ["Our DFT code, r²SCAN single point, 2 runs (10 atoms): 6 s (36 k-points) and 8 s (144 k-points) on 4 vCPUs (AMD EPYC).", "Our DFT code, r²SCAN single point with band energies (10 atoms, 98 k-points, bands at 76 k-points): 11 s on 16 vCPUs (AMD EPYC).", "Our DFT code, r²SCAN single point with band energies, 3 runs (10 atoms, 98 k-points): from 8 s (bands at 5 k-points) to 12 s (bands at 26 k-points) on 4 vCPUs (AMD EPYC), summing to 31 s.", "Our DFT code, HSE06 single point with band energies (10 atoms, 72 k-points, bands at 1 k-point): 69 s on 16 vCPUs (AMD EPYC).", "Our DFT code, r²SCAN single point with band energies (10 atoms, 72 k-points, bands at 4 k-points): 5 s on 4 vCPUs (AMD EPYC).", "Our DFT code, r²SCAN DFPT Γ-point phonons, permittivity and Born charges with their ground state (10 atoms, 144 k-points, 1,125-point k-mesh for the density and further k-points of its own for the field's response): 2.6 min on 16 vCPUs (AMD EPYC).", "pydefect, finite-size charge corrections, 13 runs: 2 s each on 4 vCPUs (Intel Xeon), summing to 26 s.", "Its runs, timed or not, include those on the perfect crystal, and any on an element, but not those behind its hull of competing phases."]}}